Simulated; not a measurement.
{"formula": "Cu2Ga2TeS3", "space_group": "C2", "property": "surface energy and band edges", "of": {"face": "(0 0 1)", "terminations": ["Cu, with Te at 0.68 Å beneath it as cut", "S, with Ga at 0.70 Å beneath it as cut"]}, "method": {"name": "r²SCAN on a slab, with HSE06 for the band edges that are marked so", "program": "dft", "known_error": "In our tests on ten faces, ionisation energies were on average 0.4 eV off in HSE06 and 0.8 in r²SCAN, and up to 1.1 and 1.7 too low (MgO), and seven faces' affinities 0.3 and 0.4 eV off on average, and up to 0.9 and 1.2; the surface energy is untested."}, "notes": ["The cut breaks 9.0 Cu–S (2.30 to 2.32 Å) and 3.0 Ga–Te (2.57 Å) bonds per nm², for the two new faces together.", "The slab's two sides differ, so its energy and stress are their means, and any pair of numbers is in the order of the terminations.", "The slab is bare and stoichiometric. A learned potential (PET-OMat) chose its cut and starting positions, from which r²SCAN relaxed it, with its middle held. A reconstruction may have been missed.", "The values leave out spin–orbit coupling.", "The remaining notes are on the crystal's structure and ground state.", "r²SCAN puts Cu's and Ag's filled d levels too high, so such a compound's gap is typically 0.6 to 1.1 eV too narrow, and can close."], "caution": "Some of these results are doubtful; see the notes after them.", "structure": {"cell": {"a": 12.141, "b": 5.484, "c": 5.513, "beta": 116.31}, "sites": [["Cu", "4c", 0.1382, 0, 0.8629], ["Ga", "4c", 0.1301, 0.5417, 0.3961], ["Te", "2a", 0, 0.2593, 0], ["S", "2b", 0, 0.78, 0.5], ["S", "4c", 0.25, 0.2769, 0.746]], "relaxed_in": "r²SCAN", "starting_structure": "a calculated one from the Open Quantum Materials Database", "slab": {"atoms": 40, "thickness_A": 24.7, "surface_cell": {"a": 5.48, "b": 6.66, "gamma": 65.7}}}, "values": {"mean_surface_energy_J_per_m2": 0.46, "ionisation_energy_eV": [4.92, 5.46], "electron_affinity_eV": [3.94, 4.48], "ionisation_energy_hse06_eV": [5.5, 6.01], "electron_affinity_hse06_eV": [3.73, 4.24], "mean_tensile_surface_stress_averaged_over_directions_N_per_m": 0.4, "outer_atoms_move_out_from_slab_middle_A": [{"Cu": -0.93}, {"S": -0.1}]}, "ground_state": {"method": "r²SCAN", "program": "dft", "energy_above_hull_meV_per_atom": 42, "magnetic_order": "none"}, "notes_on_the_results": {"notes": ["Relaxing moves Cu atoms by up to 1.2 Å, so the values are of a face that has rearranged, and may no longer end as it was cut."]}, "run_times": {"this_property": ["The learned potential PET-OMat, first guess at the structure, which DFT may not use (8 atoms): 11 s on 4 vCPUs (AMD EPYC).", "The learned potential PET-OMat, screening and relaxations of candidate slabs, 4 runs (at most 128 atoms): from 47 s (1 face) to 5.3 min (15 faces) on 16 vCPUs, summing to 7.9 min.", "r²SCAN single point, 13 runs (cell with vacuum): from 24 s (24 atoms, 30 k-points) to 53 s (40 atoms, 30 k-points) on 16 vCPUs (AMD EPYC), summing to 8.5 min.", "r²SCAN single point, 8 runs: from 24 s (8 atoms, 210 k-points) to 33 s (8 atoms, 225 k-points) on 4 vCPUs (AMD EPYC), summing to 3.8 min.", "r²SCAN relaxation in a fixed cell, 8 runs (cell with vacuum): from 31 s (24 atoms, 20 k-points, 4 steps) to 64 s (40 atoms, 20 k-points, 5 steps) on 16 vCPUs (AMD EPYC), summing to 5.8 min.", "r²SCAN single point with band energies, 4 runs (40 atoms, cell with vacuum): from 64 s to 97 s (both of those: 30 k-points, bands at 29 k-points) on 16 vCPUs (AMD EPYC), summing to 5.1 min.", "r²SCAN single point with band energies, 2 runs (8 atoms, bands at 1 k-point): 15 s (5×5×5 k-mesh) and 15 s (128 k-points) on 4 vCPUs (AMD EPYC).", "HSE06 single point with band energies (8 atoms, 5×5×5 k-mesh, bands at 3 k-points): 33 s on 16 vCPUs (AMD EPYC).", "HSE06 single point, 4 runs (24 atoms, 9 k-points, cell with vacuum): 49 to 61 s each on 16 vCPUs (AMD EPYC), summing to 3.5 min.", "Together these used 8.6 vCPU-hours.", "These runs were for 5 cuts of its faces together."]}}